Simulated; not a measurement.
{"formula": "TiV3O8", "space_group": "Cc", "property": "piezoelectric response", "method": {"name": "r²SCAN+U (U = 1.4 eV on Ti and 1 eV on V), from the Berry phases and stresses of strained cells, the Born charges and the vibrations at Γ, at 0 K, with those charges from Berry phases, and with the electronic permittivity in HSE06, in its magnetic order", "program": "dft", "known_error": "In our tests of r²SCAN on three crystals like wurtzite, d₃₃ was 2 to 20% from the measured one, and a soft crystal's coefficients, or those whose electrons' and atoms' parts largely cancel, can be much further off; none of those tests was on a magnet."}, "notes": ["Perturbation theory here doesn't take r²SCAN with spin, so the electronic permittivity, on which k² and g rest in part, is HSE06's. In our tests HSE06's electronic permittivity was 5% below the measured one in MnO, and 7 to 25% below PBEsol+U's in four oxides.", "The coefficients are the independent ones of one domain, in Voigt's notation, with x along a and y in the plane of a and b. e is for a held strain, and d for a free crystal. Both change sign in the inverted crystal.", "The remaining notes are on the crystal's structure and ground state.", "r²SCAN+U can choose the wrong magnetic order, or give one to a crystal that really has none.", "A U can give moments to a compound with one d electron that really has none, as it does the metal SrVO₃, and VO₂, whose ions really pair."], "caution": "The crystal's structure or ground state is in some doubt; see the notes after the results.", "values": {"largest_longitudinal_e_C_per_m2": 0.44, "largest_longitudinal_d_pC_per_N": 2.9, "largest_shear_d_pC_per_N": 4.0, "size_of_hydrostatic_d_pC_per_N": 1.1, "largest_longitudinal_g_mV_m_per_N": 16.1, "largest_thickness_coupling_k2_percent": 0.4, "largest_shear_thickness_coupling_k2_percent": 0.7, "largest_clamped_film_e31f_C_per_m2": 0.51, "largest_harvesting_figure_GPa": 1.5, "e_C_per_m2": {"e11": 0.25, "e12": 0.25, "e13": 0.03, "e15": 0.18, "e24": -0.03, "e26": -0.07, "e31": 0.16, "e32": -0.24, "e33": 0.36, "e35": -0.17}, "d_pC_per_N": {"d11": 1.0, "d12": 1.0, "d13": -0.9, "d15": 2.2, "d24": -0.4, "d26": -1.4, "d31": 0.4, "d32": -2.1, "d33": 2.0, "d35": -2.1}, "elastic_constants_GPa": {"C11": 247, "C12": 110, "C13": 153, "C22": 248, "C23": 122, "C33": 266, "C44": 60.4, "C55": 74.5, "C66": 52.4, "C15": 12.4, "C25": 7.5, "C35": -2.5, "C46": 4.6}}, "structure": {"cell": {"a": 14.854, "b": 3.713, "c": 12.198, "beta": 124.21}, "sites": [["Ti", "4a", 0, 0.2423, 0], ["V", "4a", 0.0187, 0.3023, 0.3102], ["V", "4a", 0.2085, 0.2002, 0.2955], ["V", "4a", 0.2268, 0.2585, 0.6087], ["O", "4a", 0.0098, 0.2451, 0.8318], ["O", "4a", 0.0329, 0.2577, 0.486], ["O", "4a", 0.0462, 0.2439, 0.1798], ["O", "4a", 0.1757, 0.2505, 0.4225], ["O", "4a", 0.1894, 0.2417, 0.1141], ["O", "4a", 0.2104, 0.2595, 0.7624], ["O", "4a", 0.3602, 0.2538, 0.6851], ["O", "4a", 0.36, 0.2524, 0.4169]], "relaxed_in": "r²SCAN+U (U = 1.4 eV on Ti and 1 eV on V)", "starting_structure": "a calculated one from the Alexandria database"}, "ground_state": {"method": "r²SCAN+U", "program": "dft", "energy_above_hull_meV_per_atom": 22, "magnetic_order": "ferromagnetic", "kind_of_order_is_decided_in_this_method": false}, "notes_on_the_results": {"notes": ["The longitudinal e is largest in size along (x, y, z) = (−0.40, 0.00, 0.92), at +0.44 C/m². Of that, −0.24 comes from the electrons with the atoms held, and +0.68 from the atoms' shifts.", "A plate's most nearly longitudinal thickness vibration has a coupling k² of up to 0.4%, with the plate's normal along (x, y, z) = (−0.37, 0.00, 0.93). Along it, the static permittivity with the cell held is 20.1, and the stiffness against stretching is 275 GPa. A shear thickness vibration's k² is up to 0.7%, with the normal along (x, y, z) = (−0.24, 0.60, 0.76). Its motion is along (x, y, z) = (0.57, 0.74, −0.35), with an e of 0.29 C/m² in size and a stiffness at zero field of 73.7 GPa. The static permittivity along that normal is 19.5.", "In a film that its substrate holds in the plane, the transverse coefficient e₃₁,f, which is the charge on its faces for a stretch in the plane, is up to 0.51 C/m² in size, with the film's normal along c, which is (x, y, z) = (−0.56, 0.00, 0.83). With that normal, e₃₁,f is −0.51 C/m² for a stretch along (x, y, z) = (0.00, 1.00, 0.00), against −0.34 for one across that. Of the −0.51, +0.23 comes from the electrons with the atoms held, and −0.74 from the atoms' shifts. The harvesting figure e₃₁,f²/ε is up to 1.5 GPa, with the normal along c, which is (x, y, z) = (−0.56, 0.00, 0.83), where the film's relative permittivity is 20.1.", "In size, the largest longitudinal d is 2.9 pC/N, along (x, y, z) = (−0.44, 0.00, 0.90). The largest voltage coefficient g of a plate with electrodes on its faces, which is d over the free crystal's permittivity, both along its normal, is 16.1 mV m/N, along (x, y, z) = (−0.44, 0.00, 0.90). The largest shear coefficient of any cut is 4.0 pC/N in size, with the field along (x, y, z) = (−0.23, 0.58, 0.78), and the shear in a plane that contains the field. The hydrostatic coefficient, which is the polarisation that an equal pressure on all sides gives, is 1.1 pC/N in size.", "For comparison, the crystal was relaxed again and calculated wholly in PBEsol, with a U of 2.4 eV on V. Its volume there is 0.8% smaller. Its gap on the k-mesh is then 0.31 eV. That gives a largest longitudinal e of 0.48 C/m² and d of 2.9 pC/N. That relaxation, and any run in PBEsol with phonons or Berry phases, count in this record's times, but not in its values.", "The remaining notes are on the crystal's structure and ground state.", "The magnetic order is undecided, since the lowest states are too close to rank with confidence.", "The gap depends on the order: in r²SCAN+U and on the same k-points, another state, with opposed spins and no net moment, has a gap that is 0.25 eV wider."]}, "run_times": {"this_property": ["r²SCAN+U finite-difference Γ-point phonons with their ground state (24 atoms, 108 k-points, spin-polarised): 32 min on 16 vCPUs (AMD EPYC).", "r²SCAN+U single point with Berry-phase polarisation, 6 runs (24 atoms, spin-polarised): from 4.0 min (10×10×10 k-mesh) to 6.9 min (12×12×12 k-mesh) on 16 vCPUs (AMD EPYC), summing to 36 min.", "r²SCAN+U single point with Berry-phase polarisation, 76 runs (24 atoms, spin-polarised): from 3.2 min (10×10×10 k-mesh) to 8.2 min (12×12×12 k-mesh) on 32 vCPUs (AMD EPYC), summing to 5.4 h.", "HSE06 single point (24 atoms, 36 k-points, spin-polarised): 7.1 min on 16 vCPUs (AMD EPYC).", "HSE06 DFPT permittivity and Born charges with their ground state (24 atoms, 36 k-points, further k-points of its own for the field's response, spin-polarised): 8.4 min on 32 vCPUs (AMD EPYC).", "PBEsol+U single point, 4 runs (24 atoms, spin-polarised): from 15 s (20 k-points, light settings) to 23 s (36 k-points) on 4 vCPUs (AMD EPYC), summing to 76 s.", "PBEsol+U single point, 2 runs (24 atoms, spin-polarised): 26 s (144 k-points) and 29 s (160 k-points) on 16 vCPUs (AMD EPYC).", "PBEsol+U search for the lowest filling of the orbitals, 2 runs (24 atoms, 16 k-points, spin-polarised, light settings): 17 to 70 s each on 4 vCPUs (AMD EPYC).", "PBEsol+U relaxation (24 atoms, 80 k-points, spin-polarised, 7 steps): 38 s on 16 vCPUs (AMD EPYC).", "PBEsol+U single point with band energies, 3 runs (24 atoms, 144 k-points, spin-polarised): from 37 s (bands at 40 k-points) to 54 s (bands at 157 k-points) on 16 vCPUs (AMD EPYC), summing to 2.2 min.", "PBEsol+U DFPT Γ-point phonons, permittivity and Born charges with their ground state (24 atoms, 108 k-points, further k-points of its own for the field's response, spin-polarised): 5.8 min on 16 vCPUs (AMD EPYC).", "PBEsol+U single point with Berry-phase polarisation, 9 runs (24 atoms, 12×12×12 k-mesh, spin-polarised): 3.1 to 8.7 min each on 32 vCPUs, summing to 48 min.", "Together these used 224 vCPU-hours."]}}